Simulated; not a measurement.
{"formula": "LaMg2Bi3", "space_group": "Pmc2_1", "property": "plasma frequency and Fermi velocity", "method": {"name": "r²SCAN+rVV10", "program": "The DFT code and BoltzTraP2 26.3.1", "known_error": "In our tests on 28 metals, its plasma frequencies missed the measured ones by 13% in the median and were mostly too high, most of all in the magnets Fe and FeSn, at 1.7 and 2.6 times the measured."}, "notes": ["BoltzTraP2 interpolated the bands from 693 irreducible k-points. The sums over the Fermi surface are at 300 K, without spin–orbit coupling. The plasma frequency is Drude's, unscreened. All electrons are taken to have one mean free path λ, which isn't calculated. Correlations that make electrons heavier are left out."], "caution": "Some of these results are doubtful; see the notes after them.", "structure": {"cell": {"a": 4.5, "b": 11.899, "c": 6.737}, "sites": [["La", "2a", 0, 0.125, 0], ["Mg", "2a", 0, 0.2474, 0.4764], ["Mg", "2b", 0.5, 0.4682, 0.4452], ["Bi", "2a", 0, 0.3979, 0.149], ["Bi", "2b", 0.5, 0.0788, 0.3771], ["Bi", "2b", 0.5, 0.2684, 0.7442]], "relaxed_in": "r²SCAN+rVV10", "starting_structure": "a calculated one from the Alexandria database"}, "values": {"plasma_frequency_eV": 1.03, "rms_fermi_velocity_1e5_m_per_s": 3.31, "resistivity_times_mean_free_path_1e-16_ohm_m2": 170, "lowest_plasma_frequency_eV": 0.75, "highest_plasma_frequency_eV": 1.39, "resistivity_times_mean_free_path_along_best_axis_1e-16_ohm_m2": 106, "resistivity_times_mean_free_path_along_worst_axis_1e-16_ohm_m2": 245}, "ground_state": {"method": "r²SCAN+rVV10", "program": "dft", "energy_above_hull_meV_per_atom": 99, "magnetic_order": "none"}, "notes_on_the_results": {"notes": ["The plasma frequency is 1.39 eV along a, 0.82 along c and 0.75 along b, with a root mean square of 1.03. On their own k-mesh, these sums have 0.11 states per eV and atom at the Fermi level.", "The resistivity times λ is 106 × 10⁻¹⁶ Ω m² along a, 245 along b and 245 along c, with a harmonic mean of 170.", "In this method it has few carriers, whose number rests on a slight overlap of the bands, so these figures are only rough."]}, "run_times": {"this_property": ["r²SCAN+rVV10 single point with band energies, 7 runs (12 atoms, 120 k-points): from 15 s (bands at 48 k-points) to 66 s (bands at 320 k-points) on 16 vCPUs (AMD EPYC), summing to 4.8 min.", "BoltzTraP2, band interpolation and Boltzmann transport, 4 runs (12 atoms): from 2 s (5 bands, 48 irreducible k-points) to 5 s (6 bands, 693 irreducible k-points) on 4 vCPUs (AMD EPYC), summing to 13 s.", "Together these used 77 vCPU-minutes."]}}